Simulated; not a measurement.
{"formula": "Ag5AsSe4", "space_group": "P1", "property": "relaxed structure and formation energy", "method": {"name": "r²SCAN+rVV10", "program": "dft", "known_error": "On compounds with a large volume per atom in our tests, it missed measured formation enthalpies by 0.06 eV per atom and volumes by 1.7% on average. Its competing phases and elements may have used any of our builds. Put on one zero, their energies agreed within 0.13 meV per atom in nine of ten, but about one magnetic run in fifty ended in another state."}, "notes": ["The hull is built from a list of measured and predicted phases of these elements, in the same method. Most of those were relaxed by a learned potential and then loosely by DFT, which in a few left the potential's cell as it was.", "In our tests the cohesive energies of 22 transition metals missed by 0.4 eV per atom on average, and a compound carries its elements' errors in proportion.", "A label such as Ag1 counts that element's sites, in the structure's order.", "The formation energy is relative to fcc Ag, grey As and trigonal Se.", "Our list of phases has no other structure of this formula, so none was compared.", "r²SCAN+rVV10 puts Cu's and Ag's filled d levels too high, so such a compound's gap is typically 0.6 to 1.1 eV too narrow, and can close."], "caution": "Some of these results are doubtful; see the notes after them.", "structure": {"cell": {"a": 4.361, "b": 6.647, "c": 7.8, "alpha": 94.12, "beta": 91.54, "gamma": 80.26}, "sites": [["Ag", "1a", 0, 0, 0], ["Ag", "1a", -0.3231, 0.2963, 0.6479], ["Ag", "1a", 0.2505, 0.983, 0.6653], ["Ag", "1a", 1.1072, 0.5625, 0.8159], ["Ag", "1a", 0.4352, -0.0041, 0.2994], ["As", "1a", 0.1121, 0.5599, 0.3138], ["Se", "1a", -0.0777, 0.2426, 0.3501], ["Se", "1a", 0.4154, 0.2237, 0.9179], ["Se", "1a", 0.8449, 0.7511, 0.5593], ["Se", "1a", 0.7465, 0.7, 0.0988]], "relaxed_in": "r²SCAN+rVV10", "before_relaxation": {"source": "a calculated one from the Alexandria database", "space_group": "P1", "cell": {"a": 4.757, "b": 6.881, "c": 8.33, "alpha": 89.78, "beta": 86.57, "gamma": 73.68}, "sites": [["Ag", "1a", 0, 0, 0], ["Ag", "1a", 0.0151, 0.4378, 0.6404], ["Ag", "1a", 0.0821, 0.8793, 0.6437], ["Ag", "1a", 0.6153, 0.7874, 0.8499], ["Ag", "1a", 0.7755, 0.0688, 0.3506], ["As", "1a", 0.2505, 0.4696, 0.1273], ["Se", "1a", 0.1917, 0.2489, 0.3513], ["Se", "1a", 0.263, 0.2511, 0.8906], ["Se", "1a", 0.6281, 0.7763, 0.5466], ["Se", "1a", 0.7778, 0.7369, 0.1363]]}}, "values": {"formation_energy_eV_per_atom": -0.105, "energy_above_hull_meV_per_atom": 28, "cohesive_energy_eV_per_atom": 3.08, "band_gap_eV": 1.06, "gap_is_direct": false, "least_direct_gap_eV": 1.07, "density_g_per_cm3": 6.95, "volume_Å3_per_atom": 22.23, "magnetic_order": "none", "dimensions_of_bonding": 3, "is_polar": true, "nearest_neighbours_Å": {"As–Se": 2.41, "Ag–Se": 2.54}, "neighbours": {"Ag1": "4 Se at 2.61 to 3.07 Å and 3 Ag (1 at 2.84, 1 at 2.97 and 1 at 3.12 Å) [AgSe₄, with angles of 85 to 162°; 1 more Se at 3.61 Å]", "Ag2": "3 Se (1 at 2.54, 1 at 2.56 and 1 at 3.35 Å, the nearest two 160° apart) and 4 Ag at 2.98 to 3.06 Å [1 more Se at 3.59 Å]", "Ag3": "4 Se (3 at 2.61 to 2.89 and 1 at 3.26 Å) and 5 Ag at 2.84 to 3.27 Å", "Ag4": "3 Se (1 at 2.58, 1 at 2.59 and 1 at 2.75 Å) and 4 Ag at 3.01 to 3.27 Å", "Ag5": "5 Se (4 at 2.56 to 3.04 and 1 at 3.43 Å), 2 Ag at 2.97 and 3.00 Å and 1 As at 3.44 Å [2 more As at 3.77 to 3.78 Å]", "As": "3 Se (1 at 2.41 and 2 at 2.43 Å) and 1 Ag at 3.44 Å", "Se1": "1 As at 2.43 Å and 5 Ag (2 at 2.56 and 3 at 2.90 to 3.26 Å)", "Se2": "6 Ag (5 at 2.54 to 2.81 and 1 at 3.43 Å)", "Se3": "1 As at 2.43 Å and 5 Ag at 2.58 to 3.35 Å", "Se4": "1 As at 2.41 Å and 3 Ag (1 at 2.61, 1 at 2.63 and 1 at 2.75 Å)"}, "lowest_mixture_of_other_formulas": [{"formula": "Ag3AsSe3", "space_group": "Pnma", "share_of_atoms": 0.7, "formation_energy_eV_per_atom": -0.136}, {"formula": "Ag2Se", "space_group": "P2_12_12_1", "share_of_atoms": 0.3, "formation_energy_eV_per_atom": -0.125, "structure_is_from": "the Materials Project"}], "energy_above_that_mixture_meV_per_atom": 28}, "notes_on_the_results": {"notes": ["DFT reaches this structure both by itself and after a learned potential has taken the relaxation's first steps. No distortion of lower symmetry was looked for, except any that an order of spins or orbitals brings, so the crystal may be unstable against one.", "The crystal's relaxation moved far from the starting structure.", "Through its 3 to 5 Se, each Ag shares a face with 0 to 1 Ag, edges with 0 to 3 Ag and 0 to 1 As, and corners with 10 to 13 Ag (Ag–Se–Ag 59 to 170°) and 0 to 3 As. Through its 3 Se, As shares edges with 2 Ag, and corners with 9 Ag.", "No moments survive from a start with parallel spins.", "The band gap is indirect, from the zone-boundary point k = (0, 0.5, 0) to the zone-boundary point k = (0.5, 0.5, −0.5). The least direct gap lies at the zone-boundary point k = (0, 0.5, 0). Here k is in the reciprocal axes of the conventional cell."]}, "run_times": {"relaxation_and_ground_state": ["The learned potential PET-MAD, first guess at the structure, which DFT may not use (10 atoms): 44 s on 4 vCPUs (AMD EPYC).", "r²SCAN+rVV10 single point, 3 runs (10 atoms): from 12 s (40 k-points, spin-polarised) to 23 s (180 k-points) on 16 vCPUs (AMD EPYC), summing to 49 s.", "r²SCAN+rVV10 relaxation, 4 runs (10 atoms): from 7 s (32 k-points, 2 steps) to 69 s (48 k-points, 26 steps) on 16 vCPUs (AMD EPYC), summing to 2.0 min.", "r²SCAN+rVV10 single point with band energies, 2 runs (10 atoms, 48 k-points): 10 s (bands at 44 k-points) and 14 s (bands at 154 k-points) on 16 vCPUs (AMD EPYC).", "r²SCAN+rVV10 single point with band energies, 2 runs (10 atoms, 48 k-points, bands at 15 k-points): 19 to 30 s each on 4 vCPUs (AMD EPYC).", "Together these used 58 vCPU-minutes."]}}